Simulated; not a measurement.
{"material": "amorphous Tb₁O₁.₂₉N₀.₁₄ on Si₃Ge", "family": "amorphous insulators on silicon, germanium and other cubic channels", "design": {"channel": "Si3Ge", "host": "Tb", "guest": null, "share": 0.5, "nitrogen": 0.1}, "what": "one periodic stack of amorphous Tb₁O₁.₂₉N₀.₁₄ and Si₃Ge(001), with two interfaces", "formula": "Tb46Ge24N8O73Si64", "method": "A stack is periodic, with two abrupt interfaces on Si₃Ge(001), and has no native oxide, interlayer, hydrogen or fixed charge. The insulator has just enough extra anions to take the electrons of the faces' cut bonds. The channel is an unstrained, ordered cell of eight atoms, and not a random alloy. The insulator was melted and quenched between the faces by the learned potential PET-MAD, with every mass set to 25 u, under restraints that keep the channel whole, its back bonds free of anions, the anions apart and the film unpolarised. Then r²SCAN relaxed it for up to about eight steps at one k-point, with the channel's inner planes held, and lined up the two sides by the potentials at their atoms. The insulator's edges are medians over 6 cells of the glass alone, which PET-MAD quenched and r²SCAN relaxed. They are from PBE0 with 1/ε∞ of exact exchange, in one snapshot of PET-MAD's zero-point and 300 K vibrations. The channel's edges are HSE06's at r²SCAN's lattice, with the valence edge raised as spin–orbit coupling raises r²SCAN's. The code is our DFT code, but for the channel's lattice and spin–orbit shift and the glass's ε∞, which are VASP's.", "check_against_measurements": {"summary": "This method failed its check, against internal photoemission from one group on 12 channels and photoemission from seven groups on silicon. Between channels, a change in the insulator's conduction edge over the channel's valence edge was 0.68 eV off (root mean square), where 0.5 was allowed and predicting no change gives 0.70. A change of insulator was 0.69 eV off for electrons, against 0.64, and 0.87 for holes, against 0.92. Without silica, both were about twice as far off as predicting no change. Against internal photoemission, the conduction edges of insulators other than silica lay 0.5 eV too low on silicon, on average, and 0.5 eV too high on germanium. Barriers for holes were 0.7 eV too high on average, and Al₂O₃'s and HfO₂'s on silicon 0.9 to 2.3 eV too high. Nine of the alloy channels weren't compared, SiGe among them. The channel's gap, which the barrier for electrons subtracts, is unchecked, as are the density, the permittivity and the bonds.", "properties": {}}, "known_limit": "Where our DFT code holds a lanthanide's 4f shell in the core, it uses pslibrary's PAW files with an added f projector. That projector was set by agreement with VASP, so a repeat in VASP isn't wholly independent.", "caveats": ["The potential feels no long-range field, and it sets where the ions near the interface end up, and so the interface's dipole. Melting eight pairs again in r²SCAN moved their mean barriers by up to 0.7 eV, and the standard errors leave that out.", "A stack has a gap if r²SCAN gives it over 0.3 eV at its one k-point. The others are averaged in, and the mean is unsound if they are the majority.", "The learned potential treated Tb as Y. DFT has Tb with its 4f shell in the core, so the edges leave out any 4f levels.", "By our own rule, a cell is partly crystallised if its cations' strongest Bragg peak is over half a perfect crystal's. Glassy ones have 0.15 to 0.4 of it, and some lie between.", "The hybrid's gaps of these glasses can miss those of real films by about 2 eV either way. Silica's is 9.9 eV against a measured 8.9 (Afanas'ev and Stesmans, 2000)."], "this_stack": {"electron_barrier_ev": 2.367, "hole_barrier_ev": 0.852, "r2scan_gap_at_one_k_point_ev": 0.069}, "mean_of_all_stacks": {"electron_barrier_ev": 1.836, "hole_barrier_ev": 1.381, "percent_with_a_gap": 80.0}, "partly_crystallised": false, "strongest_bragg_peak_of_the_cations": 0.293, "mean_atom_of_the_channel_faces": {"bonds_to_insulator_anions": 1.938, "bonds_to_insulator_cations": 0.0, "bonds_along_the_face": 0.0, "share_with_under_four_bonds": 0.062}, "largest_force_left_ev_angstrom": 0.155, "quench_ps": 13.8, "structure_from_learned_potential": {"lattice_angstrom": [[10.99, 0.0, 0.0], [0.0, 10.99, 0.0], [0.0, 0.0, 31.532]], "sites_fractional": [["Si", 0.9729, 0.9753, 0.4396], ["Si", 0.2741, 0.272, 0.4347], ["Si", 0.0203, 0.5156, 0.4374], ["Si", 0.2207, 0.7243, 0.4415], ["Si", 0.5225, 0.0111, 0.4402], ["Si", 0.7168, 0.2353, 0.4467], ["Si", 0.4741, 0.4819, 0.4357], ["Si", 0.7572, 0.7744, 0.4353], ["Ge", 0.126, 0.3759, 0.393], ["Si", 0.3821, 0.1242, 0.3946], ["Ge", 0.118, 0.8701, 0.3951], ["Si", 0.3698, 0.6297, 0.3952], ["Ge", 0.6209, 0.3701, 0.3956], ["Si", 0.8713, 0.1331, 0.4008], ["Ge", 0.6226, 0.8805, 0.3907], ["Si", 0.8738, 0.6261, 0.3963], ["Si", 0.9968, 0.2475, 0.3516], ["Ge", 0.251, 0.9993, 0.3505], ["Si", 0.9956, 0.7459, 0.3492], ["Ge", 0.2513, 0.5026, 0.3482], ["Si", 0.4999, 0.248, 0.3488], ["Ge", 0.7556, 0.0091, 0.3495], ["Si", 0.4967, 0.749, 0.3495], ["Ge", 0.7505, 0.4993, 0.3509], ["Si", 0.1236, 0.1264, 0.305], ["Si", 0.3764, 0.3736, 0.305], ["Si", 0.1236, 0.6264, 0.305], ["Si", 0.3764, 0.8736, 0.305], ["Si", 0.6236, 0.1264, 0.305], ["Si", 0.8764, 0.3736, 0.305], ["Si", 0.6236, 0.6264, 0.305], ["Si", 0.8764, 0.8736, 0.305], ["Si", 0.9986, 0.0014, 0.2624], ["Si", 0.2514, 0.2486, 0.2624], ["Si", 0.9986, 0.5014, 0.2624], ["Si", 0.2514, 0.7486, 0.2624], ["Si", 0.4986, 0.0014, 0.2624], ["Si", 0.7514, 0.2486, 0.2624], ["Si", 0.4986, 0.5014, 0.2624], ["Si", 0.7514, 0.7486, 0.2624], ["Ge", 0.1236, 0.3736, 0.2188], ["Si", 0.3764, 0.1264, 0.2188], ["Ge", 0.1236, 0.8736, 0.2188], ["Si", 0.3764, 0.6264, 0.2188], ["Ge", 0.6236, 0.3736, 0.2188], ["Si", 0.8764, 0.1264, 0.2188], ["Ge", 0.6236, 0.8736, 0.2188], ["Si", 0.8764, 0.6264, 0.2188], ["Si", 0.9986, 0.2486, 0.1743], ["Ge", 0.2514, 0.0014, 0.1743], ["Si", 0.9986, 0.7486, 0.1743], ["Ge", 0.2514, 0.5014, 0.1743], ["Si", 0.4986, 0.2486, 0.1743], ["Ge", 0.7514, 0.0014, 0.1743], ["Si", 0.4986, 0.7486, 0.1743], ["Ge", 0.7514, 0.5014, 0.1743], ["Si", 0.1236, 0.1264, 0.1307], ["Si", 0.3764, 0.3736, 0.1307], ["Si", 0.1236, 0.6264, 0.1307], ["Si", 0.3764, 0.8736, 0.1307], ["Si", 0.6236, 0.1264, 0.1307], ["Si", 0.8764, 0.3736, 0.1307], ["Si", 0.6236, 0.6264, 0.1307], ["Si", 0.8764, 0.8736, 0.1307], ["Si", 0.0062, 0.9932, 0.0886], ["Si", 0.2545, 0.2493, 0.0881], ["Si", 0.0042, 0.4965, 0.0869], ["Si", 0.2602, 0.7438, 0.088], ["Si", 0.5012, 0.0013, 0.0863], ["Si", 0.7558, 0.2463, 0.087], ["Si", 0.5061, 0.4966, 0.0871], ["Si", 0.7525, 0.7491, 0.0889], ["Ge", 0.1343, 0.3735, 0.0421], ["Si", 0.3902, 0.141, 0.0437], ["Ge", 0.1419, 0.8727, 0.0448], ["Si", 0.3795, 0.6176, 0.0435], ["Ge", 0.6399, 0.3769, 0.0418], ["Si", 0.883, 0.1174, 0.0462], ["Ge", 0.624, 0.8671, 0.0436], ["Si", 0.8889, 0.6362, 0.0469], ["Si", 0.0272, 0.2171, 0.0039], ["Ge", 0.2517, 0.0249, 0.0008], ["Si", 0.0008, 0.7671, 0.002], ["Ge", 0.2642, 0.4944, 0.9921], ["Si", 0.4939, 0.2831, 0.9969], ["Ge", 0.7736, 0.974, 0.9987], ["Si", 0.5257, 0.7191, 0.9999], ["Ge", 0.7603, 0.5297, 0.9981], ["O", 0.7098, 0.6742, 0.8596], ["Tb", 0.7638, 0.1279, 0.839], ["Tb", 0.8846, 0.1075, 0.7032], ["Tb", 0.8029, 0.8003, 0.8146], ["Tb", 0.8721, 0.5148, 0.8055], ["O", 0.9699, 0.2289, 0.5511], ["O", 0.0994, 0.1399, 0.7118], ["O", 0.8504, 0.2718, 0.8009], ["O", 0.6646, 0.5398, 0.684], ["O", 0.12, 0.6202, 0.4535], ["O", 0.635, 0.1074, 0.7781], ["O", 0.9741, 0.6692, 0.8296], ["O", 0.1792, 0.139, 0.8234], ["Tb", 0.3538, 0.2572, 0.7988], ["Tb", 0.6859, 0.7623, 0.7142], ["O", 0.3766, 0.0827, 0.7612], ["Tb", 0.2563, 0.0095, 0.4829], ["O", 0.6903, 0.9432, 0.8496], ["Tb", 0.6382, 0.8243, 0.9026], ["Tb", 0.47, 0.496, 0.7099], ["N", 0.9566, 0.076, 0.6329], ["Tb", 0.2641, 0.4742, 0.89], ["N", 0.5757, 0.429, 0.5932], ["O", 0.1498, 0.9355, 0.8914], ["O", 0.7932, 0.9618, 0.5549], ["O", 0.0062, 0.9059, 0.7858], ["O", 0.9901, 0.6489, 0.6674], ["Tb", 0.5026, 0.9599, 0.8132], ["O", 0.0423, 0.007, 0.4833], ["N", 0.4449, 0.7147, 0.5675], ["Tb", 0.1537, 0.0154, 0.6569], ["Tb", 0.0025, 0.6236, 0.5972], ["Tb", 0.994, 0.0291, 0.5596], ["O", 0.4769, 0.7749, 0.9562], ["O", 0.5187, 0.5332, 0.4813], ["Tb", 0.3687, 0.0992, 0.5957], ["N", 0.4694, 0.946, 0.4851], ["O", 0.6125, 0.7952, 0.7813], ["O", 0.9718, 0.4432, 0.4776], ["Tb", 0.1922, 0.5874, 0.6712], ["Tb", 0.3112, 0.8069, 0.9164], ["O", 0.9159, 0.8838, 0.9868], ["Tb", 0.9029, 0.4842, 0.7009], ["N", 0.8311, 0.9075, 0.7008], ["O", 0.9099, 0.8321, 0.8841], ["O", 0.7456, 0.9803, 0.9437], ["Tb", 0.242, 0.2857, 0.6837], ["Tb", 0.6067, 0.0302, 0.5338], ["Tb", 0.1801, 0.0215, 0.7656], ["O", 0.9441, 0.2672, 0.967], ["O", 0.6983, 0.2658, 0.879], ["O", 0.3934, 0.3877, 0.9933], ["O", 0.8132, 0.3027, 0.7073], ["Tb", 0.5156, 0.0863, 0.7095], ["N", 0.83, 0.6061, 0.5576], ["O", 0.1915, 0.2205, 0.6079], ["O", 0.4847, 0.176, 0.5443], ["Tb", 0.6962, 0.5839, 0.6113], ["Tb", 0.8475, 0.3328, 0.9143], ["O", 0.9372, 0.1525, 0.8792], ["O", 0.1702, 0.668, 0.7343], ["Tb", 0.9586, 0.6373, 0.9003], ["O", 0.3897, 0.6694, 0.6768], ["O", 0.6895, 0.4989, 0.7815], ["O", 0.0103, 0.4471, 0.7644], ["O", 0.2844, 0.8661, 0.7981], ["Tb", 0.472, 0.8203, 0.6322], ["O", 0.3138, 0.9867, 0.9514], ["Tb", 0.7592, 0.9569, 0.6311], ["Tb", 0.6715, 0.3198, 0.6543], ["Tb", 0.5458, 0.5729, 0.8209], ["Tb", 0.2721, 0.1069, 0.8891], ["O", 0.8387, 0.4224, 0.6282], ["O", 0.8499, 0.6733, 0.7511], ["O", 0.6702, 0.7732, 0.639], ["O", 0.0507, 0.7009, 0.9606], ["O", 0.338, 0.4427, 0.6578], ["O", 0.1861, 0.6703, 0.8842], ["Tb", 0.2311, 0.8036, 0.5647], ["Tb", 0.3838, 0.5293, 0.5959], ["O", 0.1784, 0.8952, 0.709], ["Tb", 0.8712, 0.4116, 0.534], ["O", 0.5059, 0.8861, 0.7024], ["O", 0.5455, 0.303, 0.7096], ["O", 0.3795, 0.3706, 0.4496], ["O", 0.2054, 0.6396, 0.6045], ["Tb", 0.9932, 0.7912, 0.7233], ["O", 0.2708, 0.7824, 0.4864], ["O", 0.221, 0.0229, 0.547], ["O", 0.3026, 0.3751, 0.7415], ["O", 0.558, 0.2422, 0.9545], ["O", 0.5489, 0.9864, 0.5981], ["O", 0.6438, 0.64, 0.9847], ["O", 0.3542, 0.1241, 0.6658], ["O", 0.8705, 0.8675, 0.4532], ["Tb", 0.486, 0.73, 0.5008], ["O", 0.3373, 0.4084, 0.5455], ["O", 0.4542, 0.5044, 0.8804], ["O", 0.4582, 0.8501, 0.8738], ["O", 0.6886, 0.7493, 0.4804], ["O", 0.0795, 0.4082, 0.672], ["O", 0.1176, 0.1126, 0.9819], ["O", 0.7234, 0.3009, 0.4933], ["Tb", 0.1997, 0.5113, 0.7763], ["O", 0.2944, 0.9158, 0.6182], ["Tb", 0.672, 0.3068, 0.766], ["Tb", 0.5264, 0.3618, 0.5294], ["Tb", 0.8562, 0.7826, 0.5271], ["Tb", 0.5075, 0.3041, 0.8876], ["O", 0.6879, 0.1186, 0.6649], ["Tb", 0.9642, 0.9855, 0.9183], ["Tb", 0.1145, 0.8137, 0.8362], ["O", 0.2235, 0.2116, 0.4785], ["O", 0.8273, 0.5151, 0.9472], ["O", 0.9531, 0.4414, 0.8705], ["O", 0.4381, 0.1275, 0.8535], ["O", 0.6292, 0.1125, 0.4576], ["O", 0.3085, 0.286, 0.9096], ["Tb", 0.3472, 0.7788, 0.7367], ["Tb", 0.1703, 0.3089, 0.5416], ["N", 0.2124, 0.3927, 0.8305], ["Tb", 0.0394, 0.2827, 0.8283], ["Tb", 0.9941, 0.2892, 0.6205], ["O", 0.5178, 0.355, 0.8137], ["N", 0.0254, 0.814, 0.5652], ["O", 0.0483, 0.4423, 0.5705], ["O", 0.408, 0.6021, 0.7682]]}, "structure_after_r2scan": {"lattice_angstrom": [[10.99, 0.0, 0.0], [0.0, 10.99, 0.0], [0.0, 0.0, 31.532]], "sites_fractional": [["Si", 0.967, 0.9729, 0.4383], ["Si", 0.2682, 0.2713, 0.4332], ["Si", 0.0134, 0.5158, 0.436], ["Si", 0.2143, 0.7245, 0.4395], ["Si", 0.5146, 0.0088, 0.438], ["Si", 0.7082, 0.232, 0.4446], ["Si", 0.4688, 0.4812, 0.434], ["Si", 0.7506, 0.7743, 0.4327], ["Ge", 0.1202, 0.3757, 0.392], ["Si", 0.3771, 0.1242, 0.3932], ["Ge", 0.1138, 0.8709, 0.3939], ["Si", 0.3661, 0.6305, 0.3942], ["Ge", 0.6172, 0.3707, 0.3944], ["Si", 0.8673, 0.1324, 0.4003], ["Ge", 0.6173, 0.8812, 0.3886], ["Si", 0.8692, 0.6264, 0.3948], ["Si", 0.9942, 0.2454, 0.3508], ["Ge", 0.2485, 0.9979, 0.3498], ["Si", 0.9939, 0.7445, 0.3487], ["Ge", 0.2493, 0.5012, 0.3479], ["Si", 0.4979, 0.2472, 0.3482], ["Ge", 0.7547, 0.0083, 0.3489], ["Si", 0.4946, 0.7472, 0.3487], ["Ge", 0.7487, 0.498, 0.3499], ["Si", 0.1236, 0.1264, 0.305], ["Si", 0.3764, 0.3736, 0.305], ["Si", 0.1236, 0.6264, 0.305], ["Si", 0.3764, 0.8736, 0.305], ["Si", 0.6236, 0.1264, 0.305], ["Si", 0.8764, 0.3736, 0.305], ["Si", 0.6236, 0.6264, 0.305], ["Si", 0.8764, 0.8736, 0.305], ["Si", 0.9986, 0.0014, 0.2624], ["Si", 0.2514, 0.2486, 0.2624], ["Si", 0.9986, 0.5014, 0.2624], ["Si", 0.2514, 0.7486, 0.2624], ["Si", 0.4986, 0.0014, 0.2624], ["Si", 0.7514, 0.2486, 0.2624], ["Si", 0.4986, 0.5014, 0.2624], ["Si", 0.7514, 0.7486, 0.2624], ["Ge", 0.1236, 0.3736, 0.2188], ["Si", 0.3764, 0.1264, 0.2188], ["Ge", 0.1236, 0.8736, 0.2188], ["Si", 0.3764, 0.6264, 0.2188], ["Ge", 0.6236, 0.3736, 0.2188], ["Si", 0.8764, 0.1264, 0.2188], ["Ge", 0.6236, 0.8736, 0.2188], ["Si", 0.8764, 0.6264, 0.2188], ["Si", 0.9986, 0.2486, 0.1743], ["Ge", 0.2514, 0.0014, 0.1743], ["Si", 0.9986, 0.7486, 0.1743], ["Ge", 0.2514, 0.5014, 0.1743], ["Si", 0.4986, 0.2486, 0.1743], ["Ge", 0.7514, 0.0014, 0.1743], ["Si", 0.4986, 0.7486, 0.1743], ["Ge", 0.7514, 0.5014, 0.1743], ["Si", 0.1236, 0.1264, 0.1307], ["Si", 0.3764, 0.3736, 0.1307], ["Si", 0.1236, 0.6264, 0.1307], ["Si", 0.3764, 0.8736, 0.1307], ["Si", 0.6236, 0.1264, 0.1307], ["Si", 0.8764, 0.3736, 0.1307], ["Si", 0.6236, 0.6264, 0.1307], ["Si", 0.8764, 0.8736, 0.1307], ["Si", 0.0033, 0.9951, 0.0882], ["Si", 0.2564, 0.2481, 0.0872], ["Si", 0.0022, 0.4979, 0.0867], ["Si", 0.2559, 0.747, 0.0883], ["Si", 0.4987, 0.004, 0.086], ["Si", 0.7544, 0.2472, 0.0871], ["Si", 0.5064, 0.4953, 0.0882], ["Si", 0.7503, 0.7502, 0.0889], ["Ge", 0.1218, 0.3638, 0.042], ["Si", 0.3899, 0.1417, 0.0404], ["Ge", 0.1373, 0.8741, 0.0441], ["Si", 0.3822, 0.6232, 0.0463], ["Ge", 0.6388, 0.3799, 0.0419], ["Si", 0.8762, 0.1163, 0.0452], ["Ge", 0.6183, 0.8672, 0.0439], ["Si", 0.885, 0.6367, 0.0467], ["Si", 0.0165, 0.2118, 0.001], ["Ge", 0.2456, 0.0253, 0.0002], ["Si", 0.9951, 0.7678, 0.0021], ["Ge", 0.2697, 0.4861, 0.0015], ["Si", 0.4994, 0.2872, 0.9951], ["Ge", 0.7653, 0.9715, 0.999], ["Si", 0.5189, 0.7208, 0.0003], ["Ge", 0.7523, 0.5356, 0.9987], ["O", 0.6849, 0.6704, 0.8592], ["Tb", 0.7417, 0.1183, 0.8375], ["Tb", 0.8622, 0.1087, 0.7058], ["Tb", 0.7783, 0.7964, 0.8145], ["Tb", 0.8473, 0.5126, 0.8069], ["O", 0.9474, 0.2268, 0.55], ["O", 0.0755, 0.1352, 0.7117], ["O", 0.8357, 0.2435, 0.7943], ["O", 0.6412, 0.5348, 0.6835], ["O", 0.1151, 0.6186, 0.4508], ["O", 0.6063, 0.101, 0.7776], ["O", 0.9521, 0.6649, 0.8291], ["O", 0.1557, 0.1342, 0.8249], ["Tb", 0.3286, 0.2523, 0.7987], ["Tb", 0.6621, 0.7561, 0.7136], ["O", 0.3503, 0.0758, 0.7612], ["Tb", 0.2482, 0.0099, 0.4826], ["O", 0.6627, 0.9357, 0.8498], ["Tb", 0.6144, 0.8175, 0.9032], ["Tb", 0.4469, 0.4926, 0.7109], ["N", 0.9338, 0.0736, 0.6326], ["Tb", 0.239, 0.4663, 0.8921], ["N", 0.5554, 0.4219, 0.5917], ["O", 0.1306, 0.9298, 0.8931], ["O", 0.7762, 0.9581, 0.5543], ["O", 0.9803, 0.9029, 0.7861], ["O", 0.9675, 0.6478, 0.6672], ["Tb", 0.4757, 0.9528, 0.8135], ["O", 0.0344, 0.0053, 0.4819], ["N", 0.4303, 0.7098, 0.5663], ["Tb", 0.133, 0.0111, 0.6568], ["Tb", 0.9818, 0.6197, 0.597], ["Tb", 0.9737, 0.0269, 0.5604], ["O", 0.4585, 0.7718, 0.9575], ["O", 0.5118, 0.5305, 0.4798], ["Tb", 0.348, 0.097, 0.5951], ["N", 0.4613, 0.9423, 0.4822], ["O", 0.5859, 0.7881, 0.7813], ["O", 0.9622, 0.4451, 0.4762], ["Tb", 0.1703, 0.5827, 0.6711], ["Tb", 0.2865, 0.799, 0.9181], ["O", 0.9065, 0.8815, 0.9866], ["Tb", 0.8775, 0.4842, 0.7019], ["N", 0.8073, 0.9062, 0.7011], ["O", 0.892, 0.8287, 0.8833], ["O", 0.7315, 0.976, 0.9442], ["Tb", 0.2185, 0.2813, 0.6844], ["Tb", 0.5896, 0.0283, 0.5334], ["Tb", 0.1533, 0.0184, 0.7662], ["O", 0.9397, 0.2634, 0.9627], ["O", 0.6781, 0.2742, 0.8695], ["O", 0.3984, 0.394, 0.9884], ["O", 0.7882, 0.3024, 0.7066], ["Tb", 0.4932, 0.082, 0.7101], ["N", 0.8089, 0.604, 0.5558], ["O", 0.1695, 0.2188, 0.607], ["O", 0.4608, 0.172, 0.5411], ["Tb", 0.6762, 0.5803, 0.6103], ["Tb", 0.8138, 0.3272, 0.9156], ["O", 0.9091, 0.1491, 0.8791], ["O", 0.1465, 0.6645, 0.7341], ["Tb", 0.9445, 0.6332, 0.9007], ["O", 0.3683, 0.665, 0.6758], ["O", 0.6651, 0.4957, 0.7807], ["O", 0.9864, 0.4425, 0.766], ["O", 0.2589, 0.8616, 0.7983], ["Tb", 0.4517, 0.8163, 0.6318], ["O", 0.3029, 0.9834, 0.9505], ["Tb", 0.7379, 0.9565, 0.6317], ["Tb", 0.6477, 0.3185, 0.6546], ["Tb", 0.5207, 0.5736, 0.8205], ["Tb", 0.2528, 0.1029, 0.8903], ["O", 0.817, 0.4241, 0.6279], ["O", 0.8266, 0.6676, 0.7506], ["O", 0.6505, 0.7698, 0.6387], ["O", 0.0461, 0.7034, 0.9603], ["O", 0.3173, 0.4372, 0.6581], ["O", 0.1577, 0.6621, 0.8843], ["Tb", 0.2131, 0.7984, 0.563], ["Tb", 0.3657, 0.5246, 0.596], ["O", 0.1558, 0.8906, 0.709], ["Tb", 0.8531, 0.4102, 0.5319], ["O", 0.4842, 0.8814, 0.7015], ["O", 0.5206, 0.2983, 0.7103], ["O", 0.3737, 0.37, 0.4471], ["O", 0.1862, 0.6365, 0.6038], ["Tb", 0.9704, 0.787, 0.7235], ["O", 0.2619, 0.7809, 0.4847], ["O", 0.206, 0.0245, 0.546], ["O", 0.2745, 0.3736, 0.7425], ["O", 0.5702, 0.2597, 0.9519], ["O", 0.5286, 0.9848, 0.5969], ["O", 0.6353, 0.6426, 0.9828], ["O", 0.3301, 0.1184, 0.6657], ["O", 0.8631, 0.8664, 0.4507], ["Tb", 0.4744, 0.7267, 0.4996], ["O", 0.3171, 0.409, 0.5436], ["O", 0.4269, 0.5034, 0.8805], ["O", 0.4323, 0.8419, 0.8744], ["O", 0.6783, 0.7445, 0.4761], ["O", 0.0564, 0.4056, 0.6717], ["O", 0.1107, 0.1097, 0.9807], ["O", 0.7111, 0.297, 0.4909], ["Tb", 0.1755, 0.5112, 0.7784], ["O", 0.2729, 0.9123, 0.6166], ["Tb", 0.6483, 0.3016, 0.7667], ["Tb", 0.5054, 0.3596, 0.5277], ["Tb", 0.8399, 0.7801, 0.5259], ["Tb", 0.4872, 0.3056, 0.8856], ["O", 0.665, 0.1169, 0.6651], ["Tb", 0.9448, 0.9829, 0.9187], ["Tb", 0.0901, 0.8125, 0.8371], ["O", 0.2142, 0.2123, 0.4763], ["O", 0.816, 0.5128, 0.9479], ["O", 0.9228, 0.4335, 0.8706], ["O", 0.4172, 0.1264, 0.8535], ["O", 0.622, 0.1091, 0.4539], ["O", 0.2927, 0.2809, 0.9129], ["Tb", 0.3238, 0.7776, 0.7362], ["Tb", 0.1508, 0.303, 0.5412], ["N", 0.1907, 0.3877, 0.8328], ["Tb", 0.0115, 0.2758, 0.829], ["Tb", 0.9705, 0.2874, 0.6202], ["O", 0.4892, 0.3576, 0.8124], ["N", 0.0084, 0.8098, 0.5636], ["O", 0.0286, 0.4382, 0.5694], ["O", 0.382, 0.5999, 0.7679]]}, "definitions": "The barrier for holes is the channel's valence edge less the insulator's, and that for electrons is the insulator's conduction edge less the channel's. By our own rule, the glass's valence edge passes over one filled level for every 20 anions, which in oxides usually puts it 0.2 to 0.7 eV under the highest, and with nitrogen can put it further. Its conduction edge passes over up to as many empty levels that are spread over fewer than ten atoms.", "run_times": ["r²SCAN and HSE06 on the channel's crystal in our DFT code (8 atoms): 120 s on 16 vCPUs (Intel Xeon).", "melt, quench and vibrations of the glass with PET-MAD, 6 runs (97 atoms): 5,318 to 5,458 s each on 4 vCPUs (AMD EPYC).", "r²SCAN relaxation of the glass in our DFT code, 6 runs (97 atoms): 115 to 506 s each on 16 vCPUs (AMD EPYC, Intel Xeon).", "levels of the glass in our DFT code, once with HSE06 and twice with dielectric-dependent PBE0, 6 runs (97 atoms): 297 to 489 s each on 16 vCPUs (AMD EPYC, Intel Xeon).", "melt and quench of the insulator on the channel with PET-MAD, 10 runs (215 atoms): 557 to 1,071 s each on 16 vCPUs (AMD EPYC, Intel Xeon).", "r²SCAN relaxation of the stack in our DFT code, 10 runs (215 atoms): 243 to 434 s each on 16 vCPUs (AMD EPYC, Intel Xeon)."]}